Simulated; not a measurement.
{"formula": "Ba2CoF6", "space_group": "C2/m", "property": "refractive index and optical absorption", "method": {"name": "r²SCAN+U by independent particles, moved to HSE06's gap, without excitons, local fields, phonons or spin–orbit coupling", "program": "dft", "known_error": "We have no test on magnets, and in our tests on 54 other crystals with direct gaps over 1.2 eV, it missed the refractive index measured below the gap by 3% on average."}, "notes": ["In a magnet one shift for all transitions is crude, and those within an ion's own shell, which colour many such crystals, are missing.", "The onsets share the error of HSE06's gap. In our tests on 44 magnetic insulators of 3d metals, HSE06 missed the measured gap, mostly an edge of absorption, by 0.7 eV on average, and was usually too wide.", "The remaining notes are on the crystal's structure and ground state.", "In our tests on five chlorides and bromides, the gap in r²SCAN with a U was up to 1.5 eV too narrow. We have tested no fluoride, whose gap may be several eV too narrow.", "r²SCAN+U can choose the wrong magnetic order, or give one to a crystal that really has none.", "With a U, an order of the d orbitals can distort a crystal far more than it really does."], "caution": "The crystal's structure or ground state is in some doubt; see the notes after the results.", "values": {"refractive_index_at_long_wavelengths": 1.56, "electronic_permittivity": 2.45, "refractive_index_at_589_nm": 1.57, "refractive_index_at_589_nm_by_polarisation": {"nearly perpendicular to the bc plane": 1.57, "along b": 1.57, "at 8° from c": 1.58}, "birefringence_at_long_wavelengths": 0.011, "birefringence_at_589_nm": 0.012, "abbe_number": 82, "onset_of_direct_absorption_at_1_per_μm_eV": 7.1, "onset_above_band_gap_eV": 2.1, "onset_of_direct_absorption_at_10_per_μm_eV": 8.34, "direct_absorption_at_589_nm_per_μm": 0, "efficiency_of_an_ideal_solar_cell_0.5_μm_thick_by_direct_absorption_percent": 0.0}, "structure": {"cell": {"a": 10.126, "b": 5.67, "c": 6.056, "beta": 126.29}, "sites": [["Ba", "4i", 0.247, 0, 0.7452], ["Co", "2a", 0, 0, 0], ["F", "4i", 0.2405, 0, 0.3086], ["F", "8j", 0.0346, 0.2449, 0.7991]], "relaxed_in": "r²SCAN+U (U = 2.3 eV on Co)", "starting_structure": "a calculated one from the Alexandria database"}, "ground_state": {"method": "r²SCAN+U", "program": "dft", "energy_above_hull_meV_per_atom": 62, "magnetic_order": "antiferromagnetic", "kind_of_order_is_decided_in_this_method": false}, "notes_on_the_results": {"notes": ["Every transition is moved up by 1.15 eV, which makes the least direct gap 5.01 eV, as in HSE06. That is also its band gap.", "The transition across r²SCAN+U's least direct gap is forbidden or nearly so: its Kane energy 2|p|²/m is under 0.01 eV. No transition at that point up to 3.0 eV higher has a mean Kane energy of 1 eV.", "Direct absorption that is under 1 per μm, but can still matter in a thick piece, begins at the least direct gap of 5.01 eV.", "The polarisations' onsets lie close together: their spread, from where one reaches 1 per μm to where all do, is 0.05 eV.", "Up to 12 eV, the mean ε₂, smoothed by 0.1 eV, has peaks of 0.43 at 8.4 eV and 3.8 at 11.1 eV.", "The remaining notes are on the crystal's structure and ground state.", "The crystal's relaxation began in space group I4/mmm with 9 atoms in the primitive cell, and didn't keep that symmetry.", "Another structure of this formula, one built by analogy with a form of Ba₂CuF₆, in space group Cmce, lies 61 meV per atom below the crystal.", "Another structure of this formula, one from the Materials Project in space group I4/mmm, lies 55 meV per atom below the crystal.", "The magnetic order is undecided, since the lowest states are too close to rank with confidence.", "The gap depends on the order: in r²SCAN+U and on the same k-points, another state, with a net moment of 3.0 μB per formula unit, has a gap that is 0.07 eV narrower."]}, "run_times": {"this_property": ["HSE06 single point with band energies (18 atoms, 24 k-points, bands at 4 k-points, spin-polarised): 23 s on 16 vCPUs (AMD EPYC).", "r²SCAN+U single point with independent-particle optics (18 atoms, 150 k-points, 168 bands, k·p interpolation between the k-points, spin-polarised): 2.1 min on 16 vCPUs (Intel Xeon).", "r²SCAN+U single point with independent-particle optics (18 atoms, 150 k-points, 1 k-point for the optics, 63 empty bands, spin-polarised): 41 s on 16 vCPUs (AMD EPYC).", "Together these used 50 vCPU-minutes."]}}